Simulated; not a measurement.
{"formula": "Sr2HoSbO6", "space_group": "P2_1/c", "property": "electric field gradients and quadrupole couplings", "method": {"name": "r²SCAN", "program": "our DFT code", "known_error": "In our tests on 74 crystals, 83 quadrupole couplings of various elements lay typically 10% from the measured ones, and within 25% four times in five, though small ones can be far off."}, "notes": ["The gradients are for atoms at rest. Vzz is the tensor's principal value of largest size. A coupling is the size of eQVzz/h, for the isotope's tabulated quadrupole moment Q (Stone, IAEA, INDC(NDS)-0833, 2021). A site's number counts its element's sites in the structure's order.", "Spin–orbit coupling is left out, which can move the gradients at and beside Sb. In our tests it moved some heavy elements' by next to nothing, and Bi's in Bi₂Se₃ by over half.", "Any hyperfine field from the 4f moments of Ho is left out.", "The remaining notes are on the crystal's structure and ground state.", "Ho is calculated as trivalent, with its 4f electrons held in the core, so their moment and levels are left out. Its PAW file is pslibrary's, regenerated with an added f projector that was set by agreement with VASP.", "The gap in r²SCAN is usually too narrow, but the 4f levels that are left out, above all Pr's and Tb's, can really lie inside a wide gap, and make the real one narrower still.", "The ground state's values with spin–orbit coupling are our DFT code's without it, plus the changes that VASP finds in r²SCAN, since our DFT code can't add it with our PAW files that hold 4f electrons in the core."], "caution": "Some of these results are doubtful; see the notes after them.", "values": {"sites": {"Sr": {"Vzz_1e21_V_per_m2": -4.61, "asymmetry": 0.47, "isotope": "87Sr", "quadrupole_coupling_size_MHz": 34.0, "highest_NQR_line_MHz": 5.56}, "Ho": {"Vzz_1e21_V_per_m2": null}, "Sb": {"Vzz_1e21_V_per_m2": 0.78, "asymmetry": 0.87, "Vzz_axis": "at 50° to its shortest bond (to O)", "isotope": "121Sb", "quadrupole_coupling_size_MHz": 10.3, "highest_NQR_line_MHz": 2.78}, "O1": {"Vzz_1e21_V_per_m2": 6.94, "asymmetry": 0.15, "isotope": "17O", "quadrupole_coupling_size_MHz": 4.29, "highest_NQR_line_MHz": 1.28}, "O2": {"Vzz_1e21_V_per_m2": 6.83, "asymmetry": 0.23, "isotope": "17O", "quadrupole_coupling_size_MHz": 4.23, "highest_NQR_line_MHz": 1.25}, "O3": {"Vzz_1e21_V_per_m2": 6.83, "asymmetry": 0.23, "isotope": "17O", "quadrupole_coupling_size_MHz": 4.23, "highest_NQR_line_MHz": 1.25}}}, "structure": {"cell": {"a": 5.804, "b": 5.847, "c": 10.051, "beta": 125.07}, "sites": [["Sr", "4e", 0.2578, 0.0315, 0.7505], ["Ho", "2a", 0, 0, 0], ["Sb", "2d", 0.5, 0, 0.5], ["O", "4e", 0.1905, 0.0187, 0.2642], ["O", "4e", 0.2675, 0.7023, 0.038], ["O", "4e", 0.3406, 0.228, 0.04]], "relaxed_in": "r²SCAN", "starting_structure": "a calculated one from the Materials Project"}, "ground_state": {"method": "r²SCAN", "program": "our DFT code", "energy_above_hull_meV_per_atom": 0, "magnetic_order_without_4f_moments": "none"}, "notes_on_the_results": {"notes": ["In 10²¹ V/m², Vzz comes out as +2.24 (asymmetry 0.19) at Ho. That isn't given as a value, since the 4f electrons are frozen as a round shell, which leaves out their own gradient.", "By Löwdin's projections, Sb's p orbital along the axis of Vzz holds 0.59 electrons, and the two across it 0.60 each on average. These counts move charge from anions to cations, so they compare only between sites with like neighbours, and to about 0.03 electron. In our tests an imbalance of under 0.2 electron followed the gradient poorly.", "Where the asymmetry is near 1, Vzz's sign and axis say little.", "The remaining notes are on the crystal's structure and ground state.", "Learned potentials relaxed some other structures of this formula and put them higher, and DFT didn't calculate them, so one may still be lower."]}, "run_times": {"this_property": ["Our DFT code, r²SCAN single point with electric field gradients (20 atoms, 150 k-points): 9 s on 16 vCPUs (AMD EPYC).", "Our DFT code, r²SCAN single point (20 atoms, 150 k-points): 13 s on 16 vCPUs (AMD EPYC).", "Together these used 5.9 vCPU-minutes."]}}